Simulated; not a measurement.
{"formula": "RbCaPO4", "space_group": "P2_1/m", "property": "orbital make-up of the electronic states", "method": {"name": "r²SCAN, with Löwdin's projections of the states", "program": "our DFT code", "known_error": "In our tests on 61 crystals, our DFT code and VASP agreed within 0.05 eV on a centre and 1 point on a share nine times in ten, but another choice of orbitals often changes a share by 10 to 60% of itself, and typically moves a centre by 0.1 eV, or by 0.3 for an early metal's d and 0.7 for a metal's p."}, "notes": ["Our DFT code projects the states on free atoms' orbitals, made orthogonal by Löwdin's method, and our own script averages over energy, so counts and shares are approximate.", "A shell's centre is the mean energy of the middle 80% of its filled states, over all its element's atoms, and its marks are the means around their 10% and 90% points. Its count includes its share of the bonds, so a formally empty shell has one too.", "What a shell has below the lowest energy that is counted, as in the 2s bands of N, O and F, is left out, so its count can be short.", "Energies are from the valence-band top, and states are counted down to −12 eV, or −17 for Rb 4p. A shell may have gaps between its marks, so its centre is a mean and needn't be a level. Weight in a distant band can pull a mark far out, and the centre too.", "The shares of the highest filled and the lowest empty state are means over any states that are degenerate with them. Those within 0.3 eV can differ, since a flatter band nearby can outweigh that state.", "The empty d shell of Ca is projected on for the shares, and not for the counts.", "The d shell of Ca is wide enough to take in part of the neighbours' states, so its weight in the filled states can be too high.", "These states are calculated without spin–orbit coupling, which would split Rb 4p.", "The remaining notes are on the crystal's structure and ground state.", "The gap in r²SCAN is typically 20 to 30% too narrow, by our tests."], "caution": "Some of these results are doubtful; see the notes after them.", "values": {"filled_shells": {"Rb 4p": {"electrons_per_atom": 6.0, "centre_eV": -8.65, "lower_mark_eV": -8.8, "upper_mark_eV": -8.3}, "P 3p": {"electrons_per_atom": 1.1, "centre_eV": -4.34, "lower_mark_eV": -4.6, "upper_mark_eV": -3.4}, "O 2p": {"electrons_per_atom": 5.1, "centre_eV": -2.06, "lower_mark_eV": -5.0, "upper_mark_eV": -0.2}}, "shares_within_0.3_eV_of_the_valence_band_top_percent": {"O 2p": 97, "Ca 3d": 1, "the rest": 1}, "shares_within_0.3_eV_of_the_conduction_band_bottom_percent": {"O 2p": 2, "Ca 3d": 1, "the rest": 96}, "shares_of_the_highest_filled_state_percent": {"O 2p": 98, "Ca 3d": 1, "the rest": 1}, "shares_of_the_lowest_empty_state_percent": {"Ca 3d": 1, "O 2p": 1, "the rest": 98}}, "structure": {"cell": {"a": 5.566, "b": 5.644, "c": 7.438, "beta": 107.2}, "sites": [["Rb", "2e", 0.1965, 0.25, 0.4316], ["Ca", "2e", 0.278, 0.25, 0.9596], ["P", "2e", 0.7292, 0.25, 0.835], ["O", "2e", 0.897, 0.25, 0.7037], ["O", "2e", 0.9001, 0.25, 0.041], ["O", "4f", 0.4473, 0.5315, 0.1955]], "relaxed_in": "r²SCAN", "starting_structure": "a calculated one from the Alexandria database"}, "ground_state": {"method": "r²SCAN", "program": "our DFT code", "energy_above_hull_meV_per_atom": 0, "magnetic_order": "none"}, "notes_on_the_results": {"notes": ["The highest energy at which Rb 4p holds most of the states is −8.39 eV, and the next band begins 1.60 eV above that.", "The rest of the states lies in shells that aren't named, such as most elements' outer s, or in no orbital, as between the atoms. At the conduction-band bottom it is so large that the named shells are a poor description. Most metals' empty p shells aren't projected on, so their neighbours' counts and shares take in part of that weight."]}, "run_times": {"this_property": ["Our DFT code, r²SCAN single point with density of states, 2 runs (14 atoms, 100 k-points, 880-point k-mesh for the density of states): 21 s each on 16 vCPUs (AMD EPYC).", "Of these, the runs added for the analysis of the shells (methods run: r²SCAN) used 5.6 vCPU-minutes.", "Of these, the runs added for the analysis of the band edges (methods run: r²SCAN) used 5.6 vCPU-minutes.", "A calculation may also rest on runs that weren't added for it."]}}